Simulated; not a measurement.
{"formula": "MnAu5", "space_group": "P-62m", "property": "magnetic moments under pressure", "method": {"name": "r²SCAN, from cells of slightly less and more volume with the shape and atoms relaxed, at 0 K", "program": "dft", "known_error": "In our tests of r²SCAN on three strongly magnetic metals, the net moment's fall with pressure was within 12% of the measured one in two of them, but three times too small in YFe₂, and in 29 crystals whose d ln m/d ln V was 1 or more, another meta-GGA found no magnetic order in half, and typically differed by a factor of two in the rest."}, "notes": ["The values leave out spin–orbit coupling.", "The remaining notes are on the crystal's structure and ground state.", "r²SCAN can give a metal moments that are too large, or that the real one lacks, and can choose the wrong order."], "caution": "The crystal's structure or ground state is in some doubt; see the notes after the results.", "structure": {"cell": {"a": 5.001, "c": 4.78}, "sites": [["Mn", "1a", 0, 0, 0], ["Au", "2c", "1/3", "2/3", 0], ["Au", "3g", 0.3264, 0, 0.5]], "relaxed_in": "r²SCAN", "starting_structure": "a calculated one from the Alexandria database"}, "values": {"log_moment_slope_with_log_volume": 0.22, "hydrostatic_bulk_modulus_GPa": 140}, "ground_state": {"method": "r²SCAN", "program": "dft", "energy_above_hull_meV_per_atom": 29, "magnetic_order": "antiferromagnetic"}, "notes_on_the_results": {"notes": ["With 2% less and more volume (steps of 0.02 in ln V), and the shape and atoms relaxed, in the same magnetic order, the pressure changes by +2.96 and −2.64 GPa, which is a bulk modulus of 140 GPa. Each 1% of volume changes a by 0.31% and c by 0.38%.", "The integral of the spin density's size, which is 0.81 μB per atom, changes by −0.45% when squeezed and by +0.43% when stretched, so d ln m/d ln V is 0.22.", "The remaining notes are on the crystal's structure and ground state.", "Another structure of this formula, one from Alexandria in space group Pmmn, lies 15 meV per atom below the crystal.", "A non-collinear magnetic order, of which none was calculated, is likely to be lower."]}, "run_times": {"this_property": ["r²SCAN relaxation in a fixed cell, 8 runs (12 atoms, 392 k-points, spin-polarised): from 24 s (3 steps) to 69 s (1 step) on 16 vCPUs, summing to 6.4 min."]}}